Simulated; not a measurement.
{"formula": "ScMnFe", "space_group": "Imma", "property": "surface energy and work function", "of": {"face": "(1 0 1)", "terminations": ["Sc, with Mn at 0.39 Å beneath it as cut", "MnFe2, with Sc at 1.46 Å beneath it as cut"]}, "method": {"name": "r²SCAN on a slab", "program": "dft", "known_error": "In our r²SCAN tests on four faces of Fe and Ni, work functions were 0.25 to 1.0 eV too low, and Fe's mean surface energy matched measurement; other magnets' are untested."}, "notes": ["The slab was started in the crystal's magnetic order, and no other was tried at the face.", "The surface stress is rough: in our test on one face of a metal, it went from 0.8 to 1.9 N/m with the mesh and the thickness.", "The moments are sizes, for each element's outermost atoms, however deep those lie. Each is within a sphere whose radius is about 0.4 of its atom's shortest bond, so a change in that bond at the face changes the value by that alone.", "The cut breaks 26.7 Sc–Fe (3.02 to 3.04 Å), 13.4 Sc–Mn (3.03 to 3.08 Å), 8.9 Mn–Fe (2.52 Å), 4.5 Mn–Mn (2.52 Å) and 4.5 Sc–Sc (3.11 Å) bonds per nm², for the two new faces together.", "The slab's two sides differ, so its energy and stress are their means, and any pair of numbers is in the order of the terminations.", "The slab is bare and stoichiometric. A learned potential (PET-OMat) chose its cut and starting positions, from which r²SCAN relaxed it, with its middle held. A reconstruction may have been missed, and no other thickness was tried.", "The remaining notes are on the crystal's structure and ground state.", "r²SCAN puts the magnetic metals Cr, Fe and Co too low in energy beside many of their compounds, so one that has been made can seem unstable, most of all where that element is among its competing phases.", "r²SCAN can give a metal moments that are too large, or that the real one lacks, and can choose the wrong order.", "r²SCAN's large moments on Mn made several metals' volumes over 5% too large in our tests."], "caution": "The crystal's structure or ground state is in some doubt; see the notes after the results.", "structure": {"cell": {"a": 5.038, "b": 5.055, "c": 7.321}, "sites": [["Sc", "4e", 0, 0.25, 0.626], ["Mn", "4c", 0.25, 0.25, 0.25], ["Fe", "4a", 0, 0, 0]], "relaxed_in": "r²SCAN", "starting_structure": "a calculated one from the Alexandria database", "slab": {"atoms": 36, "thickness_A": 12.5, "surface_cell": {"a": 5.05, "b": 8.89, "gamma": 90.0}}}, "values": {"mean_surface_energy_J_per_m2": 1.76, "work_function_eV": [3.66, 4.21], "mean_tensile_surface_stress_averaged_over_directions_N_per_m": -0.5, "outer_atoms_move_out_from_slab_middle_A": [{"Sc": -0.1}, {"Mn": 0.05, "Fe": -0.11}], "moment_within_spheres_of_topmost_atoms_μB": [{"Mn": 3.79, "Fe": 2.44}, {"Mn": 3.6, "Fe": 2.72}], "their_moment_within_spheres_in_the_crystal_μB": [{"Mn": 3.19, "Fe": 2.41}, {"Mn": 3.19, "Fe": 2.41}]}, "ground_state": {"method": "r²SCAN", "program": "dft", "energy_above_hull_meV_per_atom": 91, "magnetic_order": "antiferromagnetic"}, "notes_on_the_results": {"notes": ["Another cut of this face gives 1.92 J/m², as the mean of its two sides.", "The remaining notes are on the crystal's structure and ground state.", "In its magnetic order, a distortion shifts atoms by up to 0.08 Å, which is averaged out in the structure that is given."]}, "run_times": {"this_property": ["The learned potential PET-OMat, first guess at the structure, which DFT may not use (12 atoms): 12 s on 4 vCPUs (AMD EPYC).", "The learned potential PET-OMat, screening and relaxations of candidate slabs, 4 runs (at most 96 atoms): from 59 s (1 face) to 2.7 min (12 faces) on 16 vCPUs, summing to 6.3 min.", "r²SCAN relaxation in a fixed cell, 6 runs (spin-polarised, cell with vacuum): from 3.7 min (36 atoms, 40 k-points, 6 steps) to 28 min (72 atoms, 20 k-points, 6 steps) on 16 vCPUs (Intel Xeon), summing to 66 min.", "r²SCAN single point, 11 runs (spin-polarised): from 76 s (12 atoms, 1,089 k-points) to 12 min (72 atoms, 42 k-points, cell with vacuum) on 16 vCPUs, summing to 46 min.", "Together these used 32 vCPU-hours.", "These runs were for 6 cuts of its faces together."]}}